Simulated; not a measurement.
{"formula": "Ag2Sc2NpSe6", "space_group": "C2/m", "property": "orbital make-up of the electronic states", "method": {"name": "r²SCAN+rVV10, with Löwdin's projections of the states", "program": "our DFT code", "known_error": "In our tests on 61 crystals, our DFT code and VASP agreed within 0.05 eV on a centre and 1 point on a share nine times in ten, but another choice of orbitals often changes a share by 10 to 60% of itself, and typically moves a centre by 0.1 eV, or by 0.3 for an early metal's d and 0.7 for a metal's p."}, "notes": ["Our DFT code projects the states on free atoms' orbitals, made orthogonal by Löwdin's method, and our own script averages over energy, so counts and shares are approximate.", "A shell's centre is the mean energy of the middle 80% of its filled states, over all its element's atoms, and its marks are the means around their 10% and 90% points. Its count includes its share of the bonds, so a formally empty shell has one too.", "In reality the 5f states of Np are much changed by spin–orbit coupling and by correlation, which are left out, so their figures are only a rough guide.", "The shares of the highest filled and the lowest empty state are means over any states that are degenerate with them. Those within 0.3 eV can differ, since a flatter band nearby can outweigh that state.", "The rest of the states lies in shells that aren't named, such as most elements' outer s, or in no orbital, as between the atoms. Most metals' empty p shells aren't projected on, so their neighbours' counts and shares take in part of that weight.", "The d shells of Sc and Np are wide enough to take in part of the neighbours' states, so their weight in the filled states can be too high.", "These states are calculated without spin–orbit coupling, which would split Se 4p.", "The remaining notes are on the crystal's structure and ground state.", "A partly filled 5f shell has several states in r²SCAN, and a calculation can end in one that is up to 0.1 eV per atom above the lowest, with another gap and another ranking of the magnetic orders.", "The ground state's moments on neptunium are the spins alone, without the orbital moments that spin–orbit coupling brings. The real moments on neptunium, and their order, may be quite different, or they may vanish.", "r²SCAN puts the filled 5f levels of neptunium too high and the empty ones too low, so the real gap may be much wider than r²SCAN's.", "r²SCAN+rVV10 can choose the wrong magnetic order, or give one to a crystal that really has none."], "values": {"filled_shells": {"Ag 4d": {"electrons_per_atom": 9.8, "centre_eV": -3.5, "lower_mark_eV": -4.4, "upper_mark_eV": -1.7}, "Sc 3d": {"electrons_per_atom": 1.6, "centre_eV": null, "lower_mark_eV": null, "upper_mark_eV": -0.9}, "Np 6d": {"electrons_per_atom": 2.4, "centre_eV": null, "lower_mark_eV": null, "upper_mark_eV": -1.5}, "Np 5f": {"electrons_per_atom": 4.0, "centre_eV": -0.81, "lower_mark_eV": -1.9, "upper_mark_eV": -0.4}, "Se 4p": {"electrons_per_atom": 4.7, "centre_eV": -2.39, "lower_mark_eV": -4.3, "upper_mark_eV": -0.8}}, "shares_within_0.3_eV_of_the_valence_band_top_percent": {"Se 4p": 61, "Np 5f": 16, "Ag 4d": 14, "Sc 3d": 4, "Np 6d": 1, "the rest": 3}, "shares_within_0.3_eV_of_the_conduction_band_bottom_percent": {"Np 5f": 72, "Sc 3d": 12, "Se 4p": 11, "Ag 4d": 1, "the rest": 3}, "shares_of_the_highest_filled_state_percent": {"Se 4p": 68, "Ag 4d": 14, "Np 5f": 12, "Sc 3d": 2, "Np 6d": 1, "the rest": 3}, "shares_of_the_lowest_empty_state_percent": {"Np 5f": 79, "Sc 3d": 14, "Se 4p": 5, "the rest": 3}}, "structure": {"cell": {"a": 6.849, "b": 11.987, "c": 6.685, "beta": 102.45}, "sites": [["Ag", "4g", 0, 0.1229, 0], ["Sc", "4h", 0, 0.3325, 0.5], ["Np", "2c", 0, 0, 0.5], ["Se", "4i", 0.2995, 0, 0.2676], ["Se", "8j", 0.2218, 0.1739, 0.7327]], "relaxed_in": "r²SCAN+rVV10", "starting_structure": "a calculated one from the Alexandria database"}, "ground_state": {"method": "r²SCAN+rVV10", "program": "our DFT code", "energy_above_hull_meV_per_atom": 39, "magnetic_order": "antiferromagnetic"}, "notes_on_the_results": {"notes": ["Part of Sc 3d lies far down, among the s bands, which pull its lower mark down to −8.3 eV, and can pull its centre too, which comes out at −2.46 eV, so neither is given as a value.", "Part of Np 6d lies far down, among the s bands, which pull its lower mark down to −12.6 eV, and can pull its centre too, which comes out at −4.19 eV, so neither is given as a value.", "Energies are from the valence-band top, and states are counted down to −12 eV, or −17 for Sc 3d, Np 6d and Se 4p. A shell may have gaps between its marks, so its centre is a mean and needn't be a level. Weight in a distant band can pull a mark far out, and the centre too."]}, "run_times": {"this_property": ["Our DFT code, r²SCAN+rVV10 single point with density of states (22 atoms, 36 k-points, 441-point k-mesh for the density of states, spin-polarised): 8.8 min on 16 vCPUs (Intel Xeon)."]}}